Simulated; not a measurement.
{"formula": "Ba8PdZn2", "space_group": "C2/m", "property": "plasma frequency and Fermi velocity", "method": {"name": "r²SCAN+rVV10", "program": "The DFT code and BoltzTraP2 26.3.1", "known_error": "In our tests on 28 metals, its plasma frequencies missed the measured ones by 13% in the median and were mostly too high, most of all in the magnets Fe and FeSn, at 1.7 and 2.6 times the measured."}, "notes": ["BoltzTraP2 interpolated the bands from 2062 irreducible k-points. The sums over the Fermi surface are at 300 K, without spin–orbit coupling. The plasma frequency is Drude's, unscreened. All electrons are taken to have one mean free path λ, which isn't calculated. Correlations that make electrons heavier are left out.", "These are the figures of the magnetic order that is given, and can change much with that order.", "The remaining notes are on the crystal's structure and ground state.", "r²SCAN+rVV10 can give a metal moments that are too large, or that the real one lacks, and can choose the wrong order."], "caution": "The crystal's structure or ground state is in some doubt; see the notes after the results.", "values": {"plasma_frequency_eV": 1.31, "rms_fermi_velocity_1e5_m_per_s": 2.17, "resistivity_times_mean_free_path_1e-16_ohm_m2": 68.8, "lowest_plasma_frequency_eV": 1.19, "highest_plasma_frequency_eV": 1.45, "resistivity_times_mean_free_path_along_best_axis_1e-16_ohm_m2": 56.8, "resistivity_times_mean_free_path_along_worst_axis_1e-16_ohm_m2": 79.0, "spin_polarisation_of_current_percent": 6}, "structure": {"cell": {"a": 15.651, "b": 8.398, "c": 8.474, "beta": 90.55}, "sites": [["Ba", "4i", 0.1972, 0, 0.1057], ["Ba", "4i", 0.2918, 0, 0.594], ["Ba", "8j", 0.0378, 0.2511, 0.7477], ["Pd", "2a", 0, 0, 0], ["Zn", "4i", 0.0878, 0, 0.4569]], "relaxed_in": "r²SCAN+rVV10", "starting_structure": "a calculated one from the Alexandria database"}, "ground_state": {"method": "r²SCAN+rVV10", "program": "dft", "energy_above_hull_meV_per_atom": 63, "magnetic_order": "ferrimagnetic", "kind_of_order_is_decided_in_this_method": false}, "notes_on_the_results": {"notes": ["The plasma frequency is 1.45 eV at 29° from [10−1], 1.26 at 4° from [101] and 1.19 along b, with a root mean square of 1.31.", "The resistivity times λ is 56.8 × 10⁻¹⁶ Ω m² at 21° from [10−1], 75.0 at 13° from [101] and 79.0 along b, with a harmonic mean of 68.8.", "The mean plasma frequency is 0.90 eV for the spin of the positive moments and 0.95 eV for the spin of the negative moments, which add in squares. In these sums the two spins have 0.25 and 0.45 states per eV and atom, with root-mean-square velocities of 2.52 and 1.96 × 10⁵ m/s. With one relaxation time, the current's spin polarisation is 6%, in favour of the spin of the negative moments.", "The remaining notes are on the crystal's structure and ground state.", "The magnetic order is undecided, since a rougher run with opposed spins, which are slight within the atomic spheres, ended near or below parallel spins and wasn't followed up."]}, "run_times": {"this_property": ["r²SCAN+rVV10 single point with band energies, 11 runs (11 atoms, 180 k-points, spin-polarised): from 68 s (bands at 46 k-points) to 2.9 min (bands at 687 k-points) on 16 vCPUs (AMD EPYC), summing to 25 min.", "BoltzTraP2, band interpolation and Boltzmann transport, 5 runs (11 atoms): from 3 s (15 bands, 46 irreducible k-points) to 27 s (16 bands, 2,062 irreducible k-points) on 4 vCPUs (AMD EPYC), summing to 45 s.", "Together these used 6.7 vCPU-hours."]}}